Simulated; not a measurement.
{"formula": "Pd4Al3Ge", "space_group": "R3", "property": "relaxed structure and formation energy", "method": {"name": "r²SCAN", "program": "dft", "known_error": "On alloys and other crystals with few anions or none in our tests, it missed measured formation enthalpies by 0.05 eV per atom and volumes by 1.5% on average. Its competing phases and elements may have used any of our builds. Put on one zero, their energies agreed within 0.13 meV per atom in nine of ten, but about one magnetic run in fifty ended in another state."}, "notes": ["A learned potential took the relaxation's first steps, and DFT finished it. No distortion of lower symmetry was looked for, except any that an order of spins or orbitals brings, so the crystal may be unstable against one.", "The hull is built from a list of measured and predicted phases of these elements, in the same method. Most of those were relaxed by a learned potential and then loosely by DFT, which in a few left the potential's cell as it was.", "In our tests the cohesive energies of 22 transition metals missed by 0.4 eV per atom on average, and a compound carries its elements' errors in proportion.", "The states at the Fermi level are averaged over about 0.1 eV.", "A label such as Pd1 counts that element's sites, in the structure's order.", "The formation energy is relative to fcc Pd (ferromagnetic in r²SCAN, unlike the real metal; the moments lower that metal by about 10 meV per Pd atom), fcc Al and diamond Ge.", "Our list of phases has no other structure of this formula, so none was compared.", "The relaxed crystal is itself among the listed phases, one from the Materials Project."], "structure": {"cell": {"a": 6.923, "c": 8.427}, "sites": [["Pd", "3a", 0, 0, 0], ["Pd", "9b", 0.0302, 0.7673, 0.4711], ["Al", "9b", 0.1091, 0.401, 0.9031], ["Ge", "3a", 0, 0, 0.6979]], "relaxed_in": "r²SCAN", "before_relaxation": {"source": "a calculated one from the Materials Project", "space_group": "R3", "cell": {"a": 6.983, "c": 8.51}, "sites": [["Pd", "3a", 0, 0, 0], ["Pd", "9b", 0.0292, 0.766, 0.4695], ["Al", "9b", 0.107, 0.399, 0.9024], ["Ge", "3a", 0, 0, 0.6974]]}}, "values": {"formation_energy_eV_per_atom": -0.775, "energy_above_hull_meV_per_atom": 24, "cohesive_energy_eV_per_atom": 4.66, "band_gap_eV": 0.0, "states_at_fermi_level_per_eV_per_atom": 0.2, "unenhanced_sommerfeld_coefficient_mJ_per_K2_per_mol_of_atoms": 0.47, "density_g_per_cm3": 8.25, "volume_Å3_per_atom": 14.57, "magnetic_order": "none", "dimensions_of_bonding": 3, "is_polar": true, "nearest_neighbours_Å": {"Pd–Ge": 2.55, "Pd–Al": 2.57}, "neighbours": {"Pd1": "1 Ge at 2.55 Å, 6 Al (3 at 2.62 and 3 at 2.63 Å) and 6 Pd (3 at 3.01 and 3 at 3.02 Å)", "Pd2": "5 Al at 2.57 to 2.69 Å, 2 Ge at 2.57 and 2.68 Å and 6 Pd (2 at 2.99, 3 at 3.01 and 1 at 3.02 Å)", "Al": "7 Pd at 2.57 to 2.69 Å, 4 Al (2 at 2.97 and 2 at 3.03 Å) and 2 Ge at 3.03 and 3.05 Å", "Ge": "7 Pd (1 at 2.55, 3 at 2.57 and 3 at 2.68 Å) and 6 Al (3 at 3.03 and 3 at 3.05 Å)"}, "lowest_mixture_of_other_formulas": [{"formula": "PdAl", "space_group": "P2_13", "share_of_atoms": 0.75, "formation_energy_eV_per_atom": -0.926, "structure_is_from": "the Materials Project"}, {"formula": "PdGe", "space_group": "Pnma", "share_of_atoms": 0.25, "formation_energy_eV_per_atom": -0.418, "structure_is_from": "the Materials Project"}], "energy_above_that_mixture_meV_per_atom": 24}, "notes_on_the_results": {"notes": ["No lower state came from starting with parallel spins."]}, "run_times": {"relaxation_and_ground_state": ["The learned potential PET-MAD, first guess at the structure, which DFT may not use (8 atoms): 12 s on 4 vCPUs (AMD EPYC).", "r²SCAN single point, 5 runs (8 atoms): from 8 s (250 k-points, light settings) to 28 s (686 k-points) on 4 vCPUs, summing to 64 s.", "r²SCAN relaxation (8 atoms, 432 k-points, 5 steps): 14 s on 4 vCPUs (AMD EPYC 9R45).", "r²SCAN single point with band energies (8 atoms, 432 k-points, bands at 342 k-points): 26 s on 4 vCPUs (AMD EPYC 9R45).", "Together these used 7.7 vCPU-minutes."]}}